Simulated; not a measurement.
{"formula": "Ca2Ni3CuSi4", "space_group": "P-4m2", "property": "orbital make-up of the electronic states", "method": {"name": "r²SCAN, with Löwdin's projections of the states", "program": "our DFT code", "known_error": "In our tests on 61 crystals, our DFT code and VASP agreed within 0.05 eV on a centre and 1 point on a share nine times in ten, but another choice of orbitals often changes a share by 10 to 60% of itself, and typically moves a centre by 0.1 eV, or by 0.3 for an early metal's d and 0.7 for a metal's p."}, "notes": ["Our DFT code projects the states on free atoms' orbitals, made orthogonal by Löwdin's method, and our own script averages over energy, so counts and shares are approximate.", "A shell's centre is the mean energy of the middle 80% of its filled states, over all its element's atoms, and its marks are the means around their 10% and 90% points. Its count includes its share of the bonds, so a formally empty shell has one too.", "Energies are from the Fermi level, and states are counted down to −12 eV, or −17 for Si 3p. A shell may have gaps between its marks, so its centre is a mean and needn't be a level. Weight in a distant band can pull a mark far out, and the centre too.", "Densities of states are of both spins, and are converged to about 5%, except beside narrow peaks and in dips. Those at the Fermi level are averaged over about 0.1 eV, so beside a steep edge they take in its tail.", "The rest of the states lies in shells that aren't named, such as most elements' outer s, or in no orbital, as between the atoms. Most metals' empty p shells aren't projected on, so their neighbours' counts and shares take in part of that weight.", "The empty d shell of Ca is projected on for the shares, and not for the counts.", "The d shell of Ca is wide enough to take in part of the neighbours' states, so its weight at the Fermi level can be too high."], "values": {"filled_shells": {"Ni 3d": {"electrons_per_atom": 8.9, "centre_eV": -2.29, "lower_mark_eV": -3.8, "upper_mark_eV": -1.0}, "Cu 3d": {"electrons_per_atom": 9.7, "centre_eV": -3.8, "lower_mark_eV": -4.7, "upper_mark_eV": -2.5}, "Si 3p": {"electrons_per_atom": 3.3, "centre_eV": -3.32, "lower_mark_eV": -6.5, "upper_mark_eV": -0.6}}, "states_at_the_fermi_level_per_eV_per_atom": 0.46, "mean_states_per_eV_per_atom_in_ranges_from_the_fermi_level": {"−1.5 to 0 eV": 0.61, "−0.3 to 0 eV": 0.51, "0 to 0.3 eV": 0.42, "0 to 1.5 eV": 0.34}, "shares_at_the_fermi_level_percent": {"Si 3p": 38, "Ni 3d": 31, "Ca 3d": 16, "Cu 3d": 3, "the rest": 11}, "states_at_the_fermi_level_per_eV_per_atom_of_its_element": {"Ca 3d": 0.38, "Ni 3d": 0.47, "Cu 3d": 0.15, "Si 3p": 0.44}}, "structure": {"cell": {"a": 3.973, "c": 9.596}, "sites": [["Ca", "2g", 0, 0.5, 0.2514], ["Ni", "1a", 0, 0, 0], ["Ni", "2g", 0, 0.5, 0.6248], ["Cu", "1b", 0.5, 0.5, 0], ["Si", "1c", 0.5, 0.5, 0.5], ["Si", "1d", 0, 0, 0.5], ["Si", "2g", 0, 0.5, 0.869]], "relaxed_in": "r²SCAN", "starting_structure": "a calculated one from the Alexandria database"}, "ground_state": {"method": "r²SCAN", "program": "our DFT code", "energy_above_hull_meV_per_atom": 29, "magnetic_order": "none"}, "notes_on_the_results": {"notes": ["Within 1.5 eV of the Fermi level the density of states, per eV and atom and averaged over about 0.1 eV, is highest (0.74) at −0.70 eV. Within 1.5 eV of the Fermi level it is lowest (0.29) at the upper end of that range."]}, "run_times": {"this_property": ["Our DFT code, r²SCAN single point with density of states, 2 runs (10 atoms, 324 k-points, 2,023-point k-mesh for the density of states): 22 to 26 s each on 16 vCPUs (AMD EPYC).", "Of these, the runs added for the analysis of the shells (methods run: r²SCAN) used 6.9 vCPU-minutes.", "Of these, the runs added for the analysis of the Fermi level (methods run: r²SCAN) used 5.9 vCPU-minutes.", "A calculation may also rest on runs that weren't added for it."]}}